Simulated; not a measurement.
{"formula": "TaVO4", "space_group": "I4_1md", "property": "relaxed structure and formation energy", "method": {"name": "r²SCAN+U (U = 1 eV on V)", "program": "dft", "known_error": "On oxides and halides with a U in our tests, it missed measured formation enthalpies by 0.03 eV per atom and volumes by 1% on average. Its competing phases and elements may have used any of our builds. Put on one zero, their energies agreed within 0.13 meV per atom in nine of ten, but about one magnetic run in fifty ended in another state."}, "notes": ["A learned potential took the relaxation's first steps, and DFT finished it. No distortion of lower symmetry was looked for, except any that an order of spins or orbitals brings, so the crystal may be unstable against one.", "The values with spin–orbit coupling rest on a further run, with no atom moved and the spins started along c. All the others leave it out.", "The hull is built from a list of measured and predicted phases of these elements, in the same method. Most of those were relaxed by a learned potential and then loosely by DFT, which in a few left the potential's cell as it was.", "The energies of the metals with a U, and of O₂, F₂ and Cl₂, each have a shift that is fitted to measured formation enthalpies.", "A label such as O1 counts that element's sites, in the structure's order.", "The formation energy is relative to bcc Ta, V's fitted energy and O₂'s fitted energy.", "The relaxed crystal is itself among the listed phases, one from the Materials Project.", "In our tests on oxides, the gap in r²SCAN with a U missed measured ones by 0.5 eV on average, and was about as often too wide as too narrow.", "r²SCAN+U can choose the wrong magnetic order, or give one to a crystal that really has none."], "caution": "Some of these results are doubtful; see the notes after them.", "structure": {"cell": {"a": 6.614, "c": 6.091}, "sites": [["Ta", "4a", 0, 0, 0], ["V", "4a", 0, 0, 0.4883], ["O", "8b", 0, 0.2991, 0.4809], ["O", "8b", 0, 0.3022, 0.9947]], "relaxed_in": "r²SCAN+U (U = 1 eV on V)", "before_relaxation": {"source": "a calculated one from the Materials Project", "space_group": "I4_1md", "cell": {"a": 6.622, "c": 6.069}, "sites": [["Ta", "4a", 0, 0, 0], ["V", "4a", 0, 0, 0.488], ["O", "8b", 0, 0.2982, 0.4822], ["O", "8b", 0, 0.3019, 0.9942]]}}, "values": {"formation_energy_eV_per_atom": -2.959, "energy_above_hull_meV_per_atom": 0, "band_gap_eV": 1.26, "gap_is_direct": false, "least_direct_gap_eV": 1.36, "density_g_per_cm3": 7.38, "volume_Å3_per_atom": 11.1, "magnetic_order": "ferromagnetic", "kind_of_order_is_decided_in_this_method": true, "net_moment_μB_per_formula_unit": 2.0, "formation_energy_with_spin_orbit_eV_per_atom": -2.956, "band_gap_with_spin_orbit_eV": 1.26, "dimensions_of_bonding": 3, "is_polar": true, "nearest_neighbours_Å": {"Ta–O": 1.93, "V–O": 1.98}, "neighbours": {"Ta": "6 O (2 at 1.93, 2 at 2.00 and 2 at 2.03 Å) [TaO₆ octahedron, angles 80 to 97°]", "V": "6 O (2 at 1.98, 2 at 2.04 and 2 at 2.06 Å) [VO₆ octahedron, angles 80 to 100°]", "O1": "1 Ta at 1.93 Å and 2 V at 1.98 and 2.06 Å", "O2": "2 Ta at 2.00 and 2.03 Å and 1 V at 2.04 Å"}, "shortest_distances_of_other_pairs_Å": {"Ta–V": 2.97, "Ta–Ta": 3.64, "V–V": 3.64}, "lowest_mixture_of_other_formulas": [{"formula": "Ta2O5", "space_group": "C2/c", "share_of_atoms": 0.583, "formation_energy_eV_per_atom": -3.196, "structure_is_by_analogy": true}, {"formula": "V2O3", "space_group": "C2/c", "share_of_atoms": 0.417, "formation_energy_eV_per_atom": -2.517, "structure_is_from": "the Materials Project"}], "energy_above_that_mixture_meV_per_atom": -46}, "notes_on_the_results": {"notes": ["Through its 6 O, Ta shares edges with 2 V, and corners with 4 Ta (Ta–O–Ta 129°) and 4 V. Through its 6 O, V shares edges with 2 Ta, and corners with 4 Ta and 4 V (V–O–V 129°).", "Another structure of this formula, one built by analogy in space group P2_1/c, lies 19 meV per atom above the crystal.", "Occupations of the d shells' natural orbitals, out of 1 for each spin, with U = 1 eV on V: V, majority 0.97 × 2, 0.25, 0.24, 0.15 and minority 0.21, 0.20, 0.09, 0.07, 0.06.", "The electrons with a U may settle in several states, and this is the lowest that a search found in this cell.", "The band gap is indirect, from a point near k = (0.58, 0, 0) to a point near k = (0, 0, 0.26). Both edges of the gap belong to the majority spin. The least direct gap within one spin lies at a point near k = (0, 0, 0.48). Here k is in the reciprocal axes of the conventional cell."]}, "run_times": {"relaxation_and_ground_state": ["r²SCAN+U single point, 12 runs: from 5 s (12 atoms, 4×4×4 k-mesh, light settings) to 37 s (12 atoms, 7×7×7 k-mesh, spin-polarised) on 4 vCPUs, summing to 2.7 min.", "r²SCAN+U single point, 2 runs (24 atoms, spin-polarised): 11 s (32 k-points, light settings) and 39 s (180 k-points) on 16 vCPUs (AMD EPYC).", "r²SCAN+U search for the lowest filling of the orbitals, 2 runs (12 atoms, 3×3×3 k-mesh, spin-polarised, light settings): 9 to 29 s each on 4 vCPUs (Intel Xeon 6975P-C).", "r²SCAN+U relaxation (12 atoms, 4×4×4 k-mesh, spin-polarised, 6 steps): 19 s on 4 vCPUs (Intel Xeon Platinum 8488C).", "r²SCAN+U single point with band energies, 4 runs (12 atoms, spin-polarised): from 14 s (45 k-points, bands at 16 k-points) to 45 s (360 k-points, bands at 61 k-points) on 4 vCPUs, summing to 1.9 min.", "r²SCAN+U+SOC single point with band energies (12 atoms, 45 k-points, bands at 16 k-points): 73 s on 4 vCPUs (Intel Xeon 6975P-C).", "Together these used 40 vCPU-minutes."]}}